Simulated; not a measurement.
{"series": "A vacancy of O in the middle of the oxide, for amorphous ZrO₂ between electrodes, by the electrode", "what_changes": "the electrode", "about": "These values are gathered from the members' own records, and the series may have further members that aren't given here. A pair of members is compared in the methods that have both. The methods disagree on it if two put it in opposite orders, each by more than any stated margin, and it's otherwise too close to tell if one is within that margin. Signs are counted likewise. A percentage is null where the mean size is within the margin. Agreement between methods doesn't show that they're right.", "quantities": [{"quantity": "the formation energy at the electrode's Fermi level, with atoms from their elements, in eV", "methods_and_checks": ["Plane-wave PAW DFT, with waves that fade out about a cutoff of 510 eV and end at 561, a shifted 2×2×1 k-mesh and 0.2 eV of Gaussian smearing, extrapolated to none. The meta-GGA r²SCAN relaxed all the atoms, and so did the screened hybrid HSE06 for a defect that was put over 3.5 Å into the oxide. The other values, with the meta-GGA LAK's and the GGA PBEsol's, are single points on r²SCAN's structures. Each functional's last run had a search for lower electronic states, and a free spin unless a note says otherwise. A hybrid gives the oxide the widest gap of these, and is the least suited to the metal. Against 10 measured barriers for electrons, in stacks with stoichiometric interfaces, HSE06 was 1.34 eV off on average (42% of their size), mostly too low. That failed our check, as it did no better between like cases than predicting no change. Against 8 measured barriers for electrons, in stacks with oxidised interfaces, HSE06 was 0.80 eV off on average (25% of their size), mostly too low. That failed our check, as it did no better between like cases than predicting no change. A defect's shift of the barrier had the measured sign in 9 of 9 cases in HSE06, as a median over sites, though 7 of those medians were under 0.1 eV. No formation energy or size of a shift was checked. The members also differ in their sites' own bonding. Each stack has its own density, of 6 to 11 × 10¹³ defects per cm², and no energy is corrected to a lone defect."], "members": [{"member": "Pt(111), 9.6 Å from the electrode's outer plane at interface 1, in the amorphous ZrO₂, where O106 had four Zr", "note": "Its charge state is +2 in HSE06, LAK and r²SCAN. In r²SCAN the bonding also changed over 5 Å from the defect (5 bonds), which is particular to this model, and the bands' shifts include that dipole. By a continuum model that is good to about a factor of two, with a charge of +2 its periodic copies raise the formation energy by roughly 0.2 eV, against a lone defect's between the same electrodes. With a free spin HSE06 makes a false magnet of this electrode (0.48 μB on its average atom), so its values here have no spin. With a free spin LAK makes a false magnet of this electrode (0.45 μB on its average atom), so its values here have no spin. In r²SCAN this glass's bands lie about 0.5 eV higher in its middle than near its faces, which a charged defect feels, and which the given edges average out.", "HSE06": 1.95, "LAK": 2.56, "r²SCAN": 2.53}, {"member": "TiN(001) with 5.2 more O per nm², 9.6 Å from the electrode's outer plane at interface 2, in the amorphous ZrO₂, where O149 had three Zr", "note": "Its charge state is +1 in HSE06, LAK and r²SCAN. It's only metastable here: a relaxation in which the vacancy hopped or its surroundings rebonded gave a lower formation energy, of about 3.13 eV in HSE06 and about 4.38 eV in r²SCAN. In HSE06 the bonding also changed over 5 Å from the defect (Zr162–O198), which is particular to this model, and the bands' shifts include that dipole.", "HSE06": 5.59, "LAK": 5.52, "r²SCAN": 5.61}, {"member": "TiN(001), 9.4 Å from the electrode's outer plane at interface 2, in the amorphous ZrO₂, where O280 had four Zr", "note": "In HSE06 the bonding also changed over 5 Å from the defect (O174–Zr223), which is particular to this model, and the bands' shifts include that dipole. In LAK and r²SCAN the oxide's inner atoms hold a little charge at the Fermi level, in the tails of the electrode's states or in states of their own. In HSE06 the spins of far atoms differ from the clean stack's, which adds noise to that energy. ", "HSE06": 5.57, "LAK": 5.77, "r²SCAN": 5.84}], "agreement": {"margin": 0.05, "all methods": {"on_each_member's_sign": {"agree": 3, "disagree": 0}, "on_each_pair's_order": {"agree": 2, "disagree": 0, "too_close_to_tell": 1}}, "LAK against HSE06": {"on_each_member's_sign": {"agree": 3, "disagree": 0}, "on_each_pair's_order": {"agree": 2, "disagree": 0, "too_close_to_tell": 1}, "mean_difference": 0.247, "mean_absolute_difference_as_percent_of_the_mean_size": 6.7, "mean_absolute_difference_in_changes_between_members_as_percent_of_their_mean_size": 18.7}, "r²SCAN against HSE06": {"on_each_member's_sign": {"agree": 3, "disagree": 0}, "on_each_pair's_order": {"agree": 2, "disagree": 0, "too_close_to_tell": 1}, "mean_difference": 0.29, "mean_absolute_difference_as_percent_of_the_mean_size": 6.6, "mean_absolute_difference_in_changes_between_members_as_percent_of_their_mean_size": 15.4}}}, {"quantity": "the energy of moving that O atom to a place between the electrode's inner atoms, in eV", "methods_and_checks": ["Plane-wave PAW DFT, with waves that fade out about a cutoff of 510 eV and end at 561, a shifted 2×2×1 k-mesh and 0.2 eV of Gaussian smearing, extrapolated to none. The meta-GGA r²SCAN relaxed all the atoms, and so did the screened hybrid HSE06 for a defect that was put over 3.5 Å into the oxide. The other values, with the meta-GGA LAK's and the GGA PBEsol's, are single points on r²SCAN's structures. Each functional's last run had a search for lower electronic states, and a free spin unless a note says otherwise. A hybrid gives the oxide the widest gap of these, and is the least suited to the metal. Against 10 measured barriers for electrons, in stacks with stoichiometric interfaces, HSE06 was 1.34 eV off on average (42% of their size), mostly too low. That failed our check, as it did no better between like cases than predicting no change. Against 8 measured barriers for electrons, in stacks with oxidised interfaces, HSE06 was 0.80 eV off on average (25% of their size), mostly too low. That failed our check, as it did no better between like cases than predicting no change. A defect's shift of the barrier had the measured sign in 9 of 9 cases in HSE06, as a median over sites, though 7 of those medians were under 0.1 eV. No formation energy or size of a shift was checked. The members also differ in their sites' own bonding. Each stack has its own density, of 6 to 11 × 10¹³ defects per cm², and no energy is corrected to a lone defect."], "members": [{"member": "Pt(111), 9.6 Å from the electrode's outer plane at interface 1, in the amorphous ZrO₂, where O106 had four Zr", "note": "Its charge state is +2 in HSE06, LAK and r²SCAN. In r²SCAN the bonding also changed over 5 Å from the defect (5 bonds), which is particular to this model, and the bands' shifts include that dipole. By a continuum model that is good to about a factor of two, with a charge of +2 its periodic copies raise the formation energy by roughly 0.2 eV, against a lone defect's between the same electrodes. With a free spin HSE06 makes a false magnet of this electrode (0.48 μB on its average atom), so its values here have no spin. With a free spin LAK makes a false magnet of this electrode (0.45 μB on its average atom), so its values here have no spin. In r²SCAN this glass's bands lie about 0.5 eV higher in its middle than near its faces, which a charged defect feels, and which the given edges average out.", "HSE06": 2.84, "LAK": 3.45, "r²SCAN": 3.43}, {"member": "TiN(001), 9.4 Å from the electrode's outer plane at interface 2, in the amorphous ZrO₂, where O280 had four Zr", "note": "In HSE06 the bonding also changed over 5 Å from the defect (O174–Zr223), which is particular to this model, and the bands' shifts include that dipole. In LAK and r²SCAN the oxide's inner atoms hold a little charge at the Fermi level, in the tails of the electrode's states or in states of their own. In HSE06 the spins of far atoms differ from the clean stack's, which adds noise to that energy. ", "HSE06": 7.14, "LAK": 7.73, "r²SCAN": 7.46}], "agreement": {"margin": 0.05, "all methods": {"on_each_member's_sign": {"agree": 2, "disagree": 0}, "on_each_pair's_order": {"agree": 1, "disagree": 0}}, "LAK against HSE06": {"on_each_member's_sign": {"agree": 2, "disagree": 0}, "on_each_pair's_order": {"agree": 1, "disagree": 0}, "mean_difference": 0.6, "mean_absolute_difference_as_percent_of_the_mean_size": 12.0, "mean_absolute_difference_in_changes_between_members_as_percent_of_their_mean_size": 0.5}, "r²SCAN against HSE06": {"on_each_member's_sign": {"agree": 2, "disagree": 0}, "on_each_pair's_order": {"agree": 1, "disagree": 0}, "mean_difference": 0.455, "mean_absolute_difference_as_percent_of_the_mean_size": 9.1, "mean_absolute_difference_in_changes_between_members_as_percent_of_their_mean_size": 6.3}}}, {"quantity": "the energy of moving that O atom to a place in a vacancy of N that the electrode already has, in eV", "methods_and_checks": ["Plane-wave PAW DFT, with waves that fade out about a cutoff of 510 eV and end at 561, a shifted 2×2×1 k-mesh and 0.2 eV of Gaussian smearing, extrapolated to none. The meta-GGA r²SCAN relaxed all the atoms, and so did the screened hybrid HSE06 for a defect that was put over 3.5 Å into the oxide. The other values, with the meta-GGA LAK's and the GGA PBEsol's, are single points on r²SCAN's structures. Each functional's last run had a search for lower electronic states, and a free spin unless a note says otherwise. A hybrid gives the oxide the widest gap of these, and is the least suited to the metal. Against 10 measured barriers for electrons, in stacks with stoichiometric interfaces, HSE06 was 1.34 eV off on average (42% of their size), mostly too low. That failed our check, as it did no better between like cases than predicting no change. Against 8 measured barriers for electrons, in stacks with oxidised interfaces, HSE06 was 0.80 eV off on average (25% of their size), mostly too low. That failed our check, as it did no better between like cases than predicting no change. A defect's shift of the barrier had the measured sign in 9 of 9 cases in HSE06, as a median over sites, though 7 of those medians were under 0.1 eV. No formation energy or size of a shift was checked. The members also differ in their sites' own bonding. Each stack has its own density, of 6 to 11 × 10¹³ defects per cm², and no energy is corrected to a lone defect."], "members": [{"member": "TiN(001) with 5.2 more O per nm², 9.6 Å from the electrode's outer plane at interface 2, in the amorphous ZrO₂, where O149 had three Zr", "note": "Its charge state is +1 in HSE06, LAK and r²SCAN. It's only metastable here: a relaxation in which the vacancy hopped or its surroundings rebonded gave a lower formation energy, of about 3.13 eV in HSE06 and about 4.38 eV in r²SCAN. In HSE06 the bonding also changed over 5 Å from the defect (Zr162–O198), which is particular to this model, and the bands' shifts include that dipole.", "HSE06": 1.25, "LAK": 0.9, "r²SCAN": 0.87}, {"member": "TiN(001), 9.4 Å from the electrode's outer plane at interface 2, in the amorphous ZrO₂, where O280 had four Zr", "note": "In HSE06 the bonding also changed over 5 Å from the defect (O174–Zr223), which is particular to this model, and the bands' shifts include that dipole. In LAK and r²SCAN the oxide's inner atoms hold a little charge at the Fermi level, in the tails of the electrode's states or in states of their own. In HSE06 the spins of far atoms differ from the clean stack's, which adds noise to that energy. ", "HSE06": 1.55, "LAK": 1.28, "r²SCAN": 1.22}], "agreement": {"margin": 0.05, "all methods": {"on_each_member's_sign": {"agree": 2, "disagree": 0}, "on_each_pair's_order": {"agree": 1, "disagree": 0}}, "LAK against HSE06": {"on_each_member's_sign": {"agree": 2, "disagree": 0}, "on_each_pair's_order": {"agree": 1, "disagree": 0}, "mean_difference": -0.31, "mean_absolute_difference_as_percent_of_the_mean_size": 22.1, "mean_absolute_difference_in_changes_between_members_as_percent_of_their_mean_size": 26.7}, "r²SCAN against HSE06": {"on_each_member's_sign": {"agree": 2, "disagree": 0}, "on_each_pair's_order": {"agree": 1, "disagree": 0}, "mean_difference": -0.355, "mean_absolute_difference_as_percent_of_the_mean_size": 25.4, "mean_absolute_difference_in_changes_between_members_as_percent_of_their_mean_size": 16.7}}}]}